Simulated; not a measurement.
{"formula": "SrSiAs2", "space_group": "I-42d", "property": "electric field gradients and quadrupole couplings", "method": {"name": "r²SCAN+rVV10", "program": "dft", "known_error": "In our tests on 74 crystals, 83 quadrupole couplings of various elements lay typically 10% from the measured ones, and within 25% four times in five, though small ones can be far off."}, "notes": ["The gradients are for atoms at rest. Vzz is the tensor's principal value of largest size. A coupling is the size of eQVzz/h, for the isotope's tabulated quadrupole moment Q (Stone, IAEA, INDC(NDS)-0833, 2021)."], "caution": "The crystal's structure or ground state is in some doubt; see the notes after the results.", "structure": {"cell": {"a": 7.091, "c": 7.968}, "sites": [["Sr", "4a", 0, 0, 0], ["Si", "4b", 0, 0, 0.5], ["As", "8d", 0.3356, 0.25, 0.125]], "relaxed_in": "r²SCAN+rVV10", "starting_structure": "a calculated one from the Alexandria database"}, "values": {"sites": {"Sr": {"Vzz_1e21_V_per_m2": 4.75, "asymmetry": 0.0, "isotope": "87Sr", "quadrupole_coupling_size_MHz": 35.1, "highest_NQR_line_MHz": 5.84}, "Si": {"Vzz_1e21_V_per_m2": 2.44, "asymmetry": 0.0}, "As": {"Vzz_1e21_V_per_m2": 13.9, "asymmetry": 0.72, "Vzz_axis": "at 31° to its shortest bond (to Si)", "isotope": "75As", "quadrupole_coupling_size_MHz": 104, "highest_NQR_line_MHz": 56.5}}}, "ground_state": {"method": "r²SCAN+rVV10", "program": "dft", "energy_above_hull_meV_per_atom": 26, "magnetic_order": "none"}, "notes_on_the_results": {"notes": ["By Löwdin's projections, As's p orbital along the axis of Vzz holds 1.05 electrons, and the two across it 1.39 each on average. These counts move charge from anions to cations, so they compare only between sites with like neighbours, and to about 0.03 electron. In our tests such counts followed large changes of a gradient, but not always those of about 10%.", "The remaining notes are on the crystal's structure and ground state.", "At its size, the gap in r²SCAN+rVV10 is typically 20 to 40% too narrow, by our tests, and can be under half the real one."]}, "run_times": {"this_property": ["r²SCAN+rVV10 single point with electric field gradients (8 atoms, 192 k-points): 11 s on 4 vCPUs (AMD EPYC).", "r²SCAN+rVV10 single point (8 atoms, 192 k-points): 18 s on 4 vCPUs (AMD EPYC).", "Together these used 1.9 vCPU-minutes."]}}